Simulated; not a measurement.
{"material": "I4₁md NbP(103) on Pm-3m ThTe(110)", "family": "joints between two conductors", "design": {"substrate": "ThTe", "film": "NbP", "fit": 1}, "method": "One abrupt interface between two stoichiometric slabs in vacuum, at 0 K, with the film strained to the substrate. Indices are on the axes of each space group's standard setting. Each crystal was relaxed beforehand in r²SCAN+rVV10 in VASP. The learned potential PET-MAD ranked its faces and endings, and with D3 chose the arrangement, and but for magnetic metals and some other magnets set the film's thinning and inner displacements and each slab's far face, which DFT holds as they are. r²SCAN+rVV10 in our DFT code (PAW, 480 eV, dipole correction) relaxed up to 6 Å on each side of the interface, and the same atoms of each slab alone, for up to three pairs of endings. The values are those of the pair with the highest work of separation less the cost of its two cuts, which is the potential's less what the bare slabs gain in DFT.", "check_against_measurements": {"summary": "The works were compared with published values for 30 pairs. The 6 pairs of solid elements, whose values rest on estimated surface energies, were 0.27 J/m² off (root mean square), but the 24 of a metal on a carbide, nitride or boride, mostly measured as liquid drops and then raised by 28% (the median by which the solid metals' calculated surface energies exceed their liquids' measured surface tensions), were 1.3 J/m² too high on average, and their differences hardly beat predicting none (1.15 against 1.26 J/m²). The work functions of 41 faces, nearly all of elements, were 0.31 eV off, and 0.11 eV too low on average. Works between other compounds, and the distance, are unchecked. About a fifth of the library was added after this comparison: most of its magnets, ordered alloys and semimetals, every crystal of over 24 atoms, and those with Pr, Nd or a noble gas.", "properties": {"work of separation": {"bar": "missed, with an error in a change of 1.18 J/m², against a bar of 0.45 and 1.44 for predicting no change", "least_change_taken_as_resolved": "1.45 J/m²"}, "contact potential": {"bar": "missed, with an error in a change of 0.41 eV, against a bar of 0.30 and 0.82 for predicting no change", "least_change_taken_as_resolved": "0.45 eV"}}}, "warnings": ["Nothing tests how far the two crystals would react in time, or whether this interface could be grown. Other faces, endings or oxygen contents can give very different values."], "substrate": {"formula": "ThTe", "space_group": "Pm-3m", "lattice_lengths_A": [3.852, 3.852, 3.852], "face": "(110)", "cells_in_the_ending": 1, "outer_planes_before_relaxing": "ThTe, ThTe at 2.7 Å", "on_the_relaxed_bare_face": "each element's outermost atom lies at a depth of 0.0 Å for Te and 0.3 Å for Th", "bare_work_function_eV": 2.62}, "film": {"formula": "NbP", "space_group": "I4_1md", "lattice_lengths_A": [3.334, 3.334, 11.399], "face": "(103)", "cells_in_the_ending": 1, "outer_planes_before_relaxing": "P, NbP at 0.6 Å, Nb at 1.3 Å, P at 2.5 Å", "on_the_relaxed_bare_face": "each element's outermost atom lies at a depth of 0.0 Å for P and 0.8 Å for Nb", "note": "The lattice lengths are the unstrained crystal's, and the bare levels the strained film's.", "bare_work_function_eV": 5.0}, "fit": "5 cells of NbP(103) on 6 of ThTe(110), with [3-1-1] along [001], in 125.9 Å² and 160 atoms; the film is strained by +0.9% and −1.3% in the plane and +0.1% along its normal", "values": {"work_of_separation_J_per_m2": 2.09, "shortest_distance_across_A": 2.72, "contact_potential_eV": 2.38}, "standard_errors": {}, "definitions": {"work_of_separation_J_per_m2": "The energy to part the interface into two relaxed slabs, with the film still strained.", "shortest_distance_across_A": "The shortest distance between an atom of the substrate and one of the film.", "contact_potential_eV": "The film's work function less the substrate's, on the bare faces that join."}, "search": ["the learned potential PET-MAD, with D3's dispersion, relaxed 32 placings, and has a work of separation of 2.06 J/m² for this one", "ThTe ends, before relaxing and in one cell of its face, in ThTe, ThTe at 2.7 Å", "NbP ends, before relaxing and in one cell of its face, in P, NbP at 0.6 Å, Nb at 1.3 Å, P at 2.5 Å"], "other_endings": [], "bonding": "shortest distance across 2.72 Å (P–Th, the film's atom first); contacts within 1.17 times their covalent radii and 0.7 Å of both atoms' shortest: P–Th 8.7 per nm² at 2.72–3.27 Å, Nb–Th 2.4 per nm² at 3.04–3.43 Å, Nb–Te 1.6 per nm² at 3.21–3.29 Å", "structure": {"cell_A": [[-7.704, 0.0, 0.0], [-3.852, -16.343, 0.0], [0.0, 0.0, 38.4]], "symbols": "Th Te Th Te Th Te Th Te Th Te Th Te Th Te Th Te Th Te Th Te Th Te Th Te Th Te Th Te Th Te Th Te Th Te Th Te Th Te Th Te Th Te Th Te Th Te Th Te Th Te Th Te Th Te Th Te Th Te Th Te Nb Nb P P Nb Nb P P Nb Nb P P Nb Nb P P Nb Nb P P Nb Nb P P Nb Nb P P Nb Nb P P Nb Nb P P Nb Nb P P Nb Nb P P Nb Nb P P Nb Nb P P Nb Nb P P Nb Nb P P Nb Nb P P Nb Nb P P Nb Nb P P Nb Nb P P Nb Nb P P Nb Nb P P Nb Nb P P Nb Nb P P Nb Nb P P Nb Nb P P", "substrate_atoms": 60, "positions_from_the_learned_potential_A": [[-7.72, -10.89, 7.38], [-5.79, -8.16, 7.05], [-7.71, -8.17, 9.86], [-5.78, -10.89, 9.92], [-7.7, -10.9, 12.6], [-5.78, -8.17, 12.6], [-7.8, -8.22, 15.27], [-5.77, -10.88, 15.39], [-7.71, -10.67, 18.36], [-6.01, -8.05, 17.87], [-7.72, -5.44, 7.38], [-5.79, -2.72, 7.05], [-7.71, -2.72, 9.86], [-5.78, -5.45, 9.92], [-7.7, -5.45, 12.6], [-5.78, -2.72, 12.6], [-7.69, -2.74, 15.32], [-5.78, -5.42, 15.29], [-8.11, -5.8, 18.76], [-5.77, -2.59, 18.0], [-3.87, -10.89, 7.38], [-1.94, -8.16, 7.05], [-3.86, -8.17, 9.86], [-9.64, -10.89, 9.92], [-3.85, -10.9, 12.6], [-1.93, -8.17, 12.6], [-3.93, -8.18, 15.22], [-9.64, -10.93, 15.34], [-3.71, -11.06, 18.34], [-2.18, -8.26, 17.82], [-3.87, -5.44, 7.38], [-1.94, -2.72, 7.05], [-3.86, -2.72, 9.86], [-1.93, -5.45, 9.92], [-3.85, -5.45, 12.6], [-1.93, -2.72, 12.6], [-3.85, -2.73, 15.29], [-1.93, -5.48, 15.35], [-4.05, -5.42, 18.2], [-1.86, -2.8, 17.88], [-7.72, -16.33, 7.38], [-5.79, -13.61, 7.05], [-7.71, -13.62, 9.86], [-5.78, -16.34, 9.92], [-3.85, 0.0, 12.6], [-5.78, -13.62, 12.6], [-7.64, -13.6, 15.25], [-1.89, -0.02, 15.21], [-3.71, -0.03, 17.87], [-5.59, -13.69, 17.76], [-3.87, -16.33, 7.38], [-9.64, -13.61, 7.05], [-3.86, -13.62, 9.86], [-9.64, -16.34, 9.92], [0.0, 0.0, 12.6], [-9.63, -13.62, 12.6], [-3.75, -13.63, 15.23], [-9.65, -16.33, 15.31], [-11.17, -16.14, 18.75], [-9.33, -13.59, 17.99], [-2.72, -0.58, 31.28], [-9.77, -16.18, 30.86], [-4.38, -15.71, 31.35], [-7.72, -14.93, 30.47], [-0.72, -1.03, 29.26], [-3.81, -0.33, 28.55], [-10.15, -16.13, 28.5], [-5.51, -15.44, 27.91], [-9.36, -14.58, 26.66], [-1.69, -0.8, 26.03], [-4.15, -0.27, 26.03], [-11.12, -15.91, 25.39], [-7.25, -15.08, 24.17], [-10.39, -14.38, 23.49], [-2.03, -0.76, 23.57], [-5.14, -0.06, 22.86], [-5.14, -15.56, 21.72], [-8.29, -14.84, 21.04], [-10.76, -14.32, 20.95], [-3.06, -0.5, 20.49], [-3.5, -3.85, 31.28], [-6.69, -3.11, 30.86], [-1.3, -2.63, 31.35], [-4.64, -1.86, 30.47], [-1.49, -4.3, 29.26], [-4.58, -3.6, 28.55], [-7.07, -3.06, 28.5], [-2.43, -2.36, 27.91], [-6.28, -1.51, 26.66], [-2.46, -4.07, 26.03], [-4.92, -3.54, 26.03], [-8.04, -2.83, 25.4], [-4.15, -1.99, 24.16], [-7.27, -1.28, 23.52], [-2.79, -4.03, 23.55], [-5.9, -3.29, 22.91], [-2.06, -2.46, 21.73], [-5.17, -1.76, 21.0], [-7.66, -1.3, 21.04], [-3.84, -3.81, 20.48], [-4.27, -7.11, 31.28], [-7.46, -6.38, 30.86], [-2.07, -5.9, 31.35], [-5.41, -5.13, 30.47], [-2.26, -7.57, 29.26], [-5.35, -6.87, 28.55], [-7.84, -6.33, 28.5], [-3.2, -5.63, 27.91], [-7.05, -4.78, 26.66], [-3.24, -7.34, 26.03], [-5.7, -6.81, 26.03], [-8.81, -6.11, 25.39], [-4.91, -5.26, 24.16], [-8.03, -4.55, 23.54], [-3.55, -7.3, 23.5], [-6.67, -6.59, 22.92], [-2.73, -5.71, 21.65], [-5.89, -5.06, 21.15], [-8.31, -4.37, 21.07], [-4.52, -7.03, 20.47], [-5.04, -10.38, 31.28], [-8.23, -9.65, 30.86], [-2.84, -9.17, 31.35], [-6.18, -8.4, 30.47], [-3.03, -10.84, 29.26], [-6.12, -10.13, 28.55], [-8.61, -9.59, 28.5], [-3.97, -8.9, 27.91], [-7.82, -8.05, 26.66], [-4.01, -10.61, 26.03], [-6.47, -10.08, 26.03], [-9.58, -9.38, 25.36], [-5.68, -8.53, 24.16], [-8.8, -7.81, 23.48], [-4.33, -10.55, 23.5], [-7.44, -9.81, 22.92], [-3.55, -9.04, 21.6], [-6.66, -8.28, 21.06], [-9.11, -7.76, 20.93], [-5.46, -10.37, 20.38], [-5.81, -13.65, 31.28], [-9.0, -12.92, 30.86], [-3.61, -12.44, 31.35], [-6.95, -11.67, 30.47], [-3.8, -14.1, 29.26], [-6.89, -13.4, 28.55], [-9.38, -12.86, 28.5], [-4.74, -12.17, 27.91], [-8.59, -11.32, 26.66], [-4.78, -13.88, 26.03], [-7.24, -13.34, 26.03], [-10.35, -12.63, 25.36], [-6.47, -11.79, 24.17], [-9.59, -11.08, 23.45], [-5.12, -13.81, 23.54], [-8.28, -13.17, 22.95], [-4.34, -12.27, 21.65], [-7.41, -11.61, 21.27], [-9.83, -11.03, 20.79], [-6.2, -13.6, 20.58]], "relaxed_positions_A": [[-7.72, -10.89, 7.38], [-5.79, -8.16, 7.05], [-7.71, -8.17, 9.86], [-5.78, -10.89, 9.92], [-7.7, -10.9, 12.6], [-5.78, -8.17, 12.6], [-7.8, -8.2, 15.33], [-5.77, -10.88, 15.32], [-7.7, -10.85, 18.39], [-6.0, -8.14, 17.93], [-7.72, -5.44, 7.38], [-5.79, -2.72, 7.05], [-7.71, -2.72, 9.86], [-5.78, -5.45, 9.92], [-7.7, -5.45, 12.6], [-5.78, -2.72, 12.6], [-7.69, -2.71, 15.37], [-5.78, -5.42, 15.29], [-8.1, -5.81, 18.86], [-5.75, -2.52, 18.05], [-3.87, -10.89, 7.38], [-1.94, -8.16, 7.05], [-3.86, -8.17, 9.86], [-9.64, -10.89, 9.92], [-3.85, -10.9, 12.6], [-1.93, -8.17, 12.6], [-3.91, -8.19, 15.3], [-9.65, -10.91, 15.28], [-3.77, -10.99, 18.33], [-2.13, -8.27, 17.88], [-3.87, -5.44, 7.38], [-1.94, -2.72, 7.05], [-3.86, -2.72, 9.86], [-1.93, -5.45, 9.92], [-3.85, -5.45, 12.6], [-1.93, -2.72, 12.6], [-3.82, -2.7, 15.36], [-1.94, -5.46, 15.3], [-4.09, -5.45, 18.31], [-1.85, -2.77, 17.96], [-7.72, -16.33, 7.38], [-5.79, -13.61, 7.05], [-7.71, -13.62, 9.86], [-5.78, -16.34, 9.92], [-3.85, 0.0, 12.6], [-5.78, -13.62, 12.6], [-7.65, -13.6, 15.29], [-1.91, -0.01, 15.23], [-3.67, 0.03, 18.02], [-5.64, -13.61, 17.8], [-3.87, -16.33, 7.38], [-9.64, -13.61, 7.05], [-3.86, -13.62, 9.86], [-9.64, -16.34, 9.92], [0.0, 0.0, 12.6], [-9.63, -13.62, 12.6], [-3.78, -13.62, 15.28], [-9.6, -16.34, 15.27], [-11.23, -16.13, 18.82], [-9.45, -13.6, 17.93], [-2.72, -0.58, 31.4], [-9.77, -16.19, 30.97], [-4.38, -15.71, 31.47], [-7.72, -14.94, 30.58], [-0.71, -1.04, 29.38], [-3.8, -0.33, 28.66], [-10.15, -16.14, 28.61], [-5.51, -15.44, 28.02], [-9.36, -14.59, 26.77], [-1.69, -0.81, 26.14], [-4.15, -0.28, 26.14], [-11.12, -15.91, 25.5], [-7.26, -15.08, 24.28], [-10.39, -14.38, 23.61], [-2.03, -0.77, 23.64], [-5.16, -0.07, 23.0], [-5.16, -15.56, 21.78], [-8.31, -14.82, 21.19], [-10.77, -14.35, 21.05], [-3.16, -0.5, 20.64], [-3.49, -3.85, 31.4], [-6.69, -3.12, 30.97], [-1.3, -2.64, 31.47], [-4.64, -1.86, 30.58], [-1.48, -4.3, 29.38], [-4.57, -3.6, 28.66], [-7.07, -3.06, 28.61], [-2.43, -2.37, 28.02], [-6.28, -1.52, 26.77], [-2.46, -4.08, 26.14], [-4.92, -3.54, 26.14], [-8.04, -2.83, 25.52], [-4.16, -2.0, 24.27], [-7.28, -1.29, 23.63], [-2.78, -4.03, 23.64], [-5.91, -3.3, 23.02], [-2.07, -2.47, 21.79], [-5.19, -1.78, 21.12], [-7.67, -1.27, 21.15], [-3.88, -3.86, 20.57], [-4.26, -7.12, 31.4], [-7.46, -6.38, 30.97], [-2.07, -5.91, 31.47], [-5.41, -5.13, 30.58], [-2.25, -7.57, 29.38], [-5.35, -6.87, 28.66], [-7.84, -6.33, 28.61], [-3.2, -5.64, 28.02], [-7.05, -4.78, 26.77], [-3.23, -7.35, 26.14], [-5.69, -6.81, 26.14], [-8.81, -6.11, 25.51], [-4.92, -5.26, 24.28], [-8.03, -4.55, 23.66], [-3.55, -7.3, 23.61], [-6.67, -6.6, 23.04], [-2.72, -5.74, 21.77], [-5.9, -5.08, 21.27], [-8.33, -4.4, 21.18], [-4.55, -7.0, 20.59], [-5.03, -10.39, 31.4], [-8.23, -9.65, 30.97], [-2.84, -9.17, 31.47], [-6.18, -8.4, 30.58], [-3.03, -10.84, 29.38], [-6.12, -10.14, 28.66], [-8.61, -9.6, 28.61], [-3.97, -8.9, 28.02], [-7.82, -8.05, 26.77], [-4.0, -10.62, 26.14], [-6.46, -10.08, 26.14], [-9.58, -9.38, 25.48], [-5.68, -8.54, 24.27], [-8.8, -7.81, 23.61], [-4.33, -10.56, 23.58], [-7.45, -9.81, 23.02], [-3.54, -9.01, 21.72], [-6.63, -8.28, 21.15], [-9.07, -7.74, 21.06], [-5.44, -10.41, 20.49], [-5.8, -13.66, 31.4], [-9.0, -12.92, 30.97], [-3.61, -12.44, 31.47], [-6.95, -11.67, 30.58], [-3.8, -14.11, 29.38], [-6.89, -13.41, 28.66], [-9.38, -12.87, 28.61], [-4.74, -12.17, 28.02], [-8.59, -11.32, 26.77], [-4.77, -13.88, 26.14], [-7.23, -13.35, 26.14], [-10.35, -12.64, 25.47], [-6.47, -11.79, 24.27], [-9.6, -11.07, 23.54], [-5.13, -13.83, 23.62], [-8.29, -13.15, 23.07], [-4.34, -12.31, 21.73], [-7.45, -11.59, 21.33], [-9.89, -11.03, 20.81], [-6.26, -13.56, 20.66]], "largest_force_eV_per_A": 0.064}, "run_times": ["structure search with the learned potential PET-MAD and D3 (160 atoms): 315 s on 16 vCPUs (AMD EPYC).", "r²SCAN+rVV10 relaxation of a slab in our DFT code, 3 runs (60 to 160 atoms): 76 to 790 s each on 16 vCPUs (Intel Xeon).", "r²SCAN+rVV10 single point of a slab in our DFT code, 3 runs (60 to 160 atoms): 47 to 325 s each on 16 vCPUs (Intel Xeon)."]}